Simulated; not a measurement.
{"formula": "Zn2GeSiP4", "space_group": "I-4", "property": "point defect", "of": {"defect": "Al on Zn's site", "site": ["Zn", "2a", 0, 0, 0]}, "method": {"name": "HSE06 supercell at one k-point, with the atoms held where r²SCAN left them after a search in PBEsol, and corrected for its size", "program": "VASP 6.6.1, with our DFT code for the band gap and the permittivities, and pydefect 0.10.1 for the correction"}, "notes": ["Only the nearest neighbours are listed, so longer bonds may be left out.", "A shallow level's depth isn't the hybrid's own, since the model takes its mass and permittivity from the study in r²SCAN.", "The remaining notes are on the crystal's structure and ground state.", "The gap in r²SCAN is typically 20 to 30% too narrow, by our tests."], "caution": "Some of these results are doubtful; see the notes after them.", "structure": {"cell": {"a": 5.413, "c": 10.595}, "sites": [["Zn", "2a", 0, 0, 0], ["Zn", "2c", 0, 0.5, 0.25], ["Ge", "2b", 0, 0, 0.5], ["Si", "2d", 0, 0.5, 0.75], ["P", "8g", 0.2395, 0.2563, 0.6277]], "relaxed_in": "r²SCAN", "starting_structure": "a calculated one from the Open Quantum Materials Database"}, "values": {"host_band_gap_eV": 1.89, "stable_charges": [1, 0], "transition_levels": [{"charges": "+1/0", "above_valence_band_eV": 1.83, "below_conduction_band_eV": 0.05, "kind": "shallow donor"}]}, "ground_state": {"method": "r²SCAN", "program": "our DFT code", "energy_above_hull_meV_per_atom": 0, "magnetic_order": "none"}, "notes_on_the_results": {"notes": ["Charges from +1 to −1 were calculated, in a supercell of 48 atoms whose images lie 10.1 Å apart. There, at one mean-value k-point, away from Γ, VASP relaxed ten defect structures with PBEsol, and then, with r²SCAN, the best at each charge that the defect held. A relaxation stops, often at its first step in the second functional, once it is predicted to gain under 4 meV more in the first or 8 meV in the second, and that gain is counted. One that runs out of steps may have up to 50 meV left. The size correction (after Kumagai and Oba) uses a static permittivity of 11.7 to 11.9 by axis. Of two sites it is on the one that is lowest at a charge of +1, by 0.02 eV in PBEsol. Its other charges were started only there, and on another site its levels may differ.", "VASP then ran HSE06 on two of the defect's structures and on the perfect cell, with the atoms held. Those are the states that were stable in r²SCAN or might become so, and the hybrid hasn't tested any other charge. The valence-band top is the perfect cell's highest level, moved by r²SCAN's step from its k-point to the true top, and the gap of 1.9 eV is HSE06's by our DFT code.", "As the Fermi level rises through the gap, the defect's charge goes from +1 to 0. (+1/0) is shallow: no deeper state of its electron was found, and a hydrogen-like model with a calculated band mass of 0.54 free-electron masses binds it by roughly 0.053 eV. No negative state was found to be stable in the gap.", "Counting from the valence-band top, the study from r²SCAN's energies, in the same gap, has (+1/0) shallow, about 0.053 eV from the conduction-band bottom by a hydrogen-like model.", "At a charge of +1, it has 4 P at 2.37 Å, where Zn had 4 P at 2.36 Å.", "In HSE06 some of the charge is in a band at a charge of 0, so that state is left out.", "At a charge of −1 the extra electrons spread widely from each of the search's usual starting structures that settled in PBEsol, whose conduction band lies too low. So three distorted starting structures were relaxed again at a k-point where that band lies 0.19 eV higher. None gave a settled structure with those electrons localised in the gap. A DX centre isn't ruled out.", "These further numbers aren't settled. A state at a charge of 0 isn't counted, since some of the charge is in a band. If it is counted, then by HSE06's own states, at +1 and 0, (+1/0) lies 0.11 eV inside the conduction band. The energy of so spread an electron depends on the cell. At its one k-point, the perfect crystal's lowest empty level lies 0.52 eV above the conduction-band bottom, and the electron gains up to 0.14 eV by exchange with itself."], "on_the_method": {"known_error": "Twenty donors' levels were 0.13 eV from measured ones on average, but the eight deeper than 0.1 eV were 0.3 off and the worst 1.2."}}, "run_times": {"this_property": ["Our DFT code, r²SCAN single point (8 atoms, 75 k-points): 7 s on 4 vCPUs (AMD EPYC).", "Our DFT code, HSE06 single point with band energies, 2 runs (8 atoms, 5×5×5 k-mesh): 62 s (bands at 1 k-point) and 91 s (bands at 3 k-points) on 16 vCPUs (AMD EPYC).", "Our DFT code, r²SCAN single point with band energies (8 atoms, 128 k-points, bands at 4 k-points): 10 s on 4 vCPUs (AMD EPYC).", "Our DFT code, r²SCAN DFPT Γ-point phonons, permittivity and Born charges with their ground state (8 atoms, 5×5×5 k-mesh, further k-points of its own for the field's response): 27 s on 16 vCPUs (AMD EPYC).", "pydefect, finite-size charge corrections, 10 runs: 2 to 3 s each on 4 vCPUs (Intel Xeon), summing to 22 s.", "Its runs, timed or not, include those on the perfect crystal, and the semilocal search for the defect's structures."]}}